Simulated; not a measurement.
{"formula": "V3B2", "space_group": "P4/mbm", "property": "dilute substitutional solute", "of": {"solute": "Mg", "on_the_site_of": "V"}, "method": {"name": "r²SCAN supercell, relaxed in a fixed cell and corrected for its strain", "program": "dft", "known_error": "In pure non-magnetic metals, plain r²SCAN missed 22 measured heats of solution by 0.13 eV on average and up to 0.5, 32 changes of volume by 0.6 Å³ and up to 3.8, with transition metals' the worst, and 18 bindings with a vacancy by 0.07 eV and up to 0.2, and all three heats at saturation were 0.3 to 0.7 eV too high; no compound was checked."}, "notes": ["One atom of Mg took the place of one of V in a supercell of 80 atoms that repeats every 10.1 Å, and the atoms were relaxed in the fixed cell. Each of two unlike sites was calculated.", "An element's sites are numbered in the order in which the structure lists them."], "values": {"replaces": "V", "site": ["V", "2a", 0, 0, 0], "heat_of_solution_from_its_element_eV": 2.19, "chemical_potential_of_the_replaced_atom_for_that_heat_from_its_element_eV": -0.31, "heat_of_solution_at_saturation_eV": 2.19, "change_of_volume_Å3_per_solute_atom": 3.2}, "structure": {"cell": {"a": 5.701, "c": 3.007}, "sites": [["V", "2a", 0, 0, 0], ["V", "4h", 0.1783, 0.6783, 0.5], ["B", "4g", 0.3892, 0.8892, 0]], "relaxed_in": "r²SCAN", "starting_structure": "a measured one from the Crystallography Open Database"}, "ground_state": {"method": "r²SCAN", "program": "dft", "energy_above_hull_meV_per_atom": 0, "magnetic_order": "none"}, "notes_on_the_results": {"notes": ["Its heat of solution on V1 is 2.19 eV, counted from hcp Mg (space group P6_3/mmc). That is for the growth of the host that favours the solute most, with a chemical potential, counted from the element at 0 K, of −0.31 eV for V, in equilibrium with solid VB from the Materials Project. The heat would be 3.41 eV on V2. None of the compounds of Mg that were calculated would form first in that growth, so the heat at saturation is the same. The higher the heat at saturation, the less dissolves there. The other elements' sites weren't calculated, and may be cheaper.", "With the Mg on V1, relaxing moves the nearest atoms: 4 B by 0.04 Å outwards; 8 V by 0.05 Å outwards. The Mg stays on the site, and as nearest neighbours has 4 B at 2.35 Å and 8 V at 2.63 Å. By the cell's stress and the host's bulk modulus, each atom of Mg would swell the crystal by 3.2 Å³, or 33% of a mean atom's volume. This state has no moments, and no run started with one on the solute.", "On V2 the Mg would change the volume by +4.1 Å³, and has 6 B at 2.33 Å and 4 V at 2.61 Å.", "No site between the atoms was calculated. Each cell was relaxed again after the Mg had been pushed 0.3 Å off its place, so that no symmetry could hold it. That gained no more than 0.02 eV. A lower form may still have been missed. Zero-point motion and the entropy of vibrations are left out."]}, "run_times": {"this_property": ["Choice of a supercell: 3 s on 16 vCPUs (AMD EPYC).", "r²SCAN single point, 3 runs (10 atoms, 1,536 k-points): 16 to 19 s each on 4 vCPUs (AMD EPYC), summing to 54 s.", "r²SCAN single point, 4 runs (80 atoms): from 34 s (3×3×3 k-mesh, spin-polarised) to 2.1 min (192 k-points) on 16 vCPUs (AMD EPYC), summing to 5.0 min.", "r²SCAN relaxation in a fixed cell, 6 runs (80 atoms, 3×3×3 k-mesh): from 19 s (4 steps) to 88 s (5 steps) on 16 vCPUs (AMD EPYC), summing to 4.9 min.", "Together these used 2.7 vCPU-hours.", "Its runs, timed or not, include those on the perfect crystal, but not any shared ones behind its elements' energies and its competing phases."]}}